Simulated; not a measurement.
{"formula": "Sr2CaMgSe4", "space_group": "P2/m", "property": "refractive index and optical absorption", "method": {"name": "r²SCAN+rVV10 by independent particles, moved to HSE06's gap, without excitons, local fields, phonons or spin–orbit coupling", "program": "dft", "known_error": "In our tests on 54 crystals with direct gaps over 1.2 eV, it missed the refractive index measured below the gap by 3% on average, while Abbe numbers were about a quarter too high, and absorption near the edge was often only half the measured."}, "notes": ["The onsets share the error of HSE06's gap. In our tests on 150 semiconductors to which it gave 1 to 4 eV, HSE06 missed the measured gap by 0.3 eV on average, and was up to about 1 eV too narrow in ionic ones.", "The remaining notes are on the crystal's structure and ground state.", "The gap in r²SCAN+rVV10 is typically 20 to 30% too narrow, by our tests."], "caution": "Some of these results are doubtful; see the notes after them.", "structure": {"cell": {"a": 7.32, "b": 4.219, "c": 7.316, "beta": 109.53}, "sites": [["Sr", "1a", 0, 0, 0], ["Sr", "1f", 0, 0.5, 0.5], ["Ca", "1e", 0.5, 0.5, 0], ["Mg", "1g", 0.5, 0, 0.5], ["Se", "2m", 0.2692, 0, 0.7489], ["Se", "2n", 0.2759, 0.5, 0.2671]], "relaxed_in": "r²SCAN+rVV10", "starting_structure": "a calculated one from the Alexandria database"}, "values": {"refractive_index_at_long_wavelengths": 2.26, "electronic_permittivity": 5.12, "refractive_index_at_589_nm": 2.38, "birefringence_at_long_wavelengths": 0.007, "birefringence_at_589_nm": 0.01, "abbe_number": 15, "onset_of_direct_absorption_at_1_per_μm_eV": 3.52, "onset_above_band_gap_eV": 0.48, "onset_of_direct_absorption_at_10_per_μm_eV": 4.01, "direct_absorption_at_589_nm_per_μm": 0, "efficiency_of_an_ideal_solar_cell_0.5_μm_thick_by_direct_absorption_percent": 1.4}, "ground_state": {"method": "r²SCAN+rVV10", "program": "dft", "energy_above_hull_meV_per_atom": 49, "magnetic_order": "none"}, "notes_on_the_results": {"notes": ["Every transition is moved up by 0.47 eV, which makes the least direct gap 3.06 eV, as in HSE06. That is also its band gap, to within 0.02 eV.", "The transition across r²SCAN+rVV10's least direct gap, at Γ, is weak: its Kane energy 2|p|²/m is 0.02 eV, as a mean over polarisations. The first transition at that point whose mean Kane energy is 1 eV or more lies 0.39 eV higher.", "Direct absorption that is under 1 per μm, but can still matter in a thick piece, begins at the least direct gap of 3.06 eV.", "The polarisations' onsets lie close together: their spread, from where one reaches 1 per μm to where all do, is 0.07 eV.", "Up to 10 eV, the mean ε₂, smoothed, has peaks of 7.5 at 5.2 eV and 8.7 at 6.6 eV.", "Sunlight (AM1.5G) offers 1.7 mA/cm² above the band gap of 3.04 eV, of which a film 500 nm thick on a mirror, with no reflection at its front, absorbs 0.6. With only the radiative loss of a perfect absorber with that gap, a film's efficiency would be 1.4%.", "Spin–orbit coupling, which is left out, narrows the least direct gap by 0.13 eV, and may move the onsets by as much."]}, "run_times": {"this_property": ["HSE06 single point with band energies (8 atoms, 48 k-points, bands at 1 k-point): 19 s on 16 vCPUs (AMD EPYC).", "r²SCAN+rVV10 single point with independent-particle optics, 2 runs (8 atoms, 80 k-points): 23 s (1 k-point for the optics, 33 empty bands) and 5.3 min (54 empty bands) on 4 vCPUs (AMD EPYC).", "Together these used 28 vCPU-minutes."]}}